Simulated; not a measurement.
{"formula": "La2CoInBi", "space_group": "P4/mmm", "property": "orbital make-up of the electronic states", "method": {"name": "r²SCAN+rVV10, with Löwdin's projections of the states", "program": "our DFT code", "known_error": "In our tests on 61 crystals, our DFT code and VASP agreed within 0.05 eV on a centre and 1 point on a share nine times in ten, but another choice of orbitals often changes a share by 10 to 60% of itself, and typically moves a centre by 0.1 eV, or by 0.3 for an early metal's d and 0.7 for a metal's p."}, "notes": ["Our DFT code projects the states on free atoms' orbitals, made orthogonal by Löwdin's method, and our own script averages over energy, so counts and shares are approximate.", "A shell's centre is the mean energy of the middle 80% of its filled states, over all its element's atoms, and its marks are the means around their 10% and 90% points. Its count includes its share of the bonds, so a formally empty shell has one too.", "Energies are from the Fermi level, and states are counted down to −12 eV, or −17 for La 5d, In 5s, In 5p, Bi 6s and Bi 6p. A shell may have gaps between its marks, so its centre is a mean and needn't be a level. Weight in a distant band can pull a mark far out, and the centre too.", "Densities of states are of both spins, and are converged to about 5%, except beside narrow peaks and in dips. Those at the Fermi level are averaged over about 0.1 eV, so beside a steep edge they take in its tail.", "The rest of the states lies in shells that aren't named, such as most elements' outer s, or in no orbital, as between the atoms. Most metals' empty p shells aren't projected on, so their neighbours' counts and shares take in part of that weight.", "The d shell of La is wide enough to take in part of the neighbours' states, so its weight in the filled states and at the Fermi level can be too high.", "The f shell of La is empty in the free atom, so its count is mixed in from other states, and its weight in the filled states and at the Fermi level depends much on the projection.", "These states are calculated without spin–orbit coupling, which would split Bi 6p and In 5p.", "The remaining notes are on the crystal's structure and ground state.", "r²SCAN puts the magnetic metals Cr, Fe and Co too low in energy beside many of their compounds, so one that has been made can seem unstable, most of all where that element is among its competing phases."], "structure": {"cell": {"a": 5.239, "c": 4.933}, "sites": [["La", "2e", 0, 0.5, 0.5], ["Co", "1b", 0, 0, 0.5], ["In", "1a", 0, 0, 0], ["Bi", "1c", 0.5, 0.5, 0]], "relaxed_in": "r²SCAN+rVV10", "starting_structure": "a calculated one from the Alexandria database"}, "values": {"filled_shells": {"La 5d": {"electrons_per_atom": 2.2, "centre_eV": -2.43, "lower_mark_eV": null, "upper_mark_eV": -0.6}, "La 4f": {"electrons_per_atom": 0.3, "centre_eV": -1.63, "lower_mark_eV": -2.8, "upper_mark_eV": -0.5}, "Co 3d": {"electrons_per_atom": 8.0, "centre_eV": -2.09, "lower_mark_eV": -2.9, "upper_mark_eV": -1.3}, "In 5s": {"electrons_per_atom": 1.3, "centre_eV": -5.87, "lower_mark_eV": -6.4, "upper_mark_eV": -2.7}, "In 5p": {"electrons_per_atom": 1.9, "centre_eV": -2.49, "lower_mark_eV": -4.6, "upper_mark_eV": -0.8}, "Bi 6s": {"electrons_per_atom": 1.7, "centre_eV": -10.77, "lower_mark_eV": -10.9, "upper_mark_eV": -9.5}, "Bi 6p": {"electrons_per_atom": 3.6, "centre_eV": -2.2, "lower_mark_eV": -3.6, "upper_mark_eV": -1.1}}, "states_at_the_fermi_level_per_eV_per_atom": 0.46, "mean_states_per_eV_per_atom_in_ranges_from_the_fermi_level": {"−1.5 to 0 eV": 0.55, "−0.3 to 0 eV": 0.43, "0 to 0.3 eV": 0.54, "0 to 1.5 eV": 0.7}, "shares_at_the_fermi_level_percent": {"La 5d": 50, "Co 3d": 13, "In 5p": 12, "La 4f": 6, "Bi 6p": 6, "In 5s": 1, "the rest": 12}, "states_at_the_fermi_level_per_eV_per_atom_of_its_element": {"La 5d": 0.58, "La 4f": 0.068, "Co 3d": 0.3, "In 5s": 0.017, "In 5p": 0.28, "Bi 6s": 0.011, "Bi 6p": 0.13}}, "ground_state": {"method": "r²SCAN+rVV10", "program": "our DFT code", "energy_above_hull_meV_per_atom": 157, "magnetic_order": "none"}, "notes_on_the_results": {"notes": ["Part of La 5d lies far down, among the s bands, which pull its lower mark down to −5.5 eV, so that isn't given as a value.", "Within 1.5 eV of the Fermi level the density of states, per eV and atom and averaged over about 0.1 eV, is highest (1.68) at the lower end of that range. Within 1.5 eV of the Fermi level it is lowest (0.17) at −0.65 eV."]}, "run_times": {"this_property": ["Our DFT code, r²SCAN+rVV10 single point with density of states (5 atoms, 7×7×7 k-mesh, 13×13×13 k-mesh for the density of states): 38 s on 4 vCPUs (AMD EPYC)."]}}